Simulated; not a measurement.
{"formula": "Tl2BaCeSe4", "space_group": "P2/m", "property": "orbital make-up of the electronic states", "method": {"name": "r²SCAN+rVV10, with Löwdin's projections of the states", "program": "our DFT code", "known_error": "In our tests on 61 crystals, our DFT code and VASP agreed within 0.05 eV on a centre and 1 point on a share nine times in ten, but another choice of orbitals often changes a share by 10 to 60% of itself, and typically moves a centre by 0.1 eV, or by 0.3 for an early metal's d and 0.7 for a metal's p."}, "notes": ["Our DFT code projects the states on free atoms' orbitals, made orthogonal by Löwdin's method, and our own script averages over energy, so counts and shares are approximate.", "A shell's centre is the mean energy of the middle 80% of its filled states, over all its element's atoms, and its marks are the means around their 10% and 90% points. Its count includes its share of the bonds, so a formally empty shell has one too.", "The shares of the highest filled and the lowest empty state are means over any states that are degenerate with them. Those within 0.3 eV can differ, since a flatter band nearby can outweigh that state.", "The rest of the states lies in shells that aren't named, such as most elements' outer s, or in no orbital, as between the atoms. Most metals' empty p shells aren't projected on, so their neighbours' counts and shares take in part of that weight.", "The empty d shell of Ba is projected on for the shares, and not for the counts.", "The d shells of Ba and Ce are wide enough to take in part of the neighbours' states, so their weight in the filled states can be too high.", "The remaining notes are on the crystal's structure and ground state.", "r²SCAN leaves the 4f electron of trivalent Ce at the Fermi level, which can make an insulator a metal. A partly filled 4f shell has several states in r²SCAN, and a calculation can end in one that is up to 0.1 eV per atom above the lowest.", "The ground state's two gaps alone don't show whether spin–orbit coupling has inverted the bands.", "With spin–orbit coupling a gap in r²SCAN+rVV10 is usually too narrow, unless the bands are inverted, so it needn't be nearer the real one than the gap without."], "caution": "The crystal's structure or ground state is in some doubt; see the notes after the results.", "values": {"filled_shells": {"Tl 6s": {"electrons_per_atom": 1.9, "centre_eV": -4.64, "lower_mark_eV": -5.8, "upper_mark_eV": -0.8}, "Tl 6p": {"electrons_per_atom": 1.0, "centre_eV": null, "lower_mark_eV": null, "upper_mark_eV": -1.6}, "Ba 5p": {"electrons_per_atom": 6.0, "centre_eV": -12.58, "lower_mark_eV": -13.2, "upper_mark_eV": -11.4}, "Ce 5d": {"electrons_per_atom": 2.1, "centre_eV": null, "lower_mark_eV": null, "upper_mark_eV": -1.2}, "Ce 4f": {"electrons_per_atom": 1.0, "centre_eV": -1.2, "lower_mark_eV": -2.0, "upper_mark_eV": -0.4}, "Se 4p": {"electrons_per_atom": 4.7, "centre_eV": -1.98, "lower_mark_eV": -3.5, "upper_mark_eV": -1.0}}, "shares_within_0.3_eV_of_the_valence_band_top_percent": {"Se 4p": 45, "Ce 4f": 26, "Tl 6s": 21, "Ba 5d": 2, "Ce 5d": 2, "Tl 6p": 1, "the rest": 3}, "shares_within_0.3_eV_of_the_conduction_band_bottom_percent": {"Ce 4f": 97, "Se 4p": 2, "Tl 6p": 1}, "shares_of_the_highest_filled_state_percent": {"Ce 4f": 44, "Se 4p": 37, "Tl 6s": 18, "the rest": 2}, "shares_of_the_lowest_empty_state_percent": {"Ce 4f": 98, "Tl 6p": 1}}, "structure": {"cell": {"a": 7.785, "b": 4.412, "c": 7.905, "beta": 108.72}, "sites": [["Tl", "1a", 0, 0, 0], ["Tl", "1e", 0.5, 0.5, 0], ["Ba", "1f", 0, 0.5, 0.5], ["Ce", "1g", 0.5, 0, 0.5], ["Se", "2m", 0.2782, 0, 0.7206], ["Se", "2n", 0.289, 0.5, 0.2867]], "relaxed_in": "r²SCAN+rVV10", "starting_structure": "a calculated one from the Alexandria database"}, "ground_state": {"method": "r²SCAN+rVV10", "program": "our DFT code", "energy_above_hull_meV_per_atom": 53, "magnetic_order": "none"}, "notes_on_the_results": {"notes": ["Part of Tl 6p lies far down, among the s bands, which pull its lower mark down to −12.3 eV, and can pull its centre too, which comes out at −3.82 eV, so neither is given as a value.", "Part of Ce 5d lies far down, among the s bands, which pull its lower mark down to −11.5 eV, and can pull its centre too, which comes out at −3.26 eV, so neither is given as a value.", "Energies are from the valence-band top, and states are counted down to −12 eV, or −17 for Tl 6s, Tl 6p, Ba 5p, Ce 5d and Se 4p. A shell may have gaps between its marks, so its centre is a mean and needn't be a level. Weight in a distant band can pull a mark far out, and the centre too.", "The highest energy at which Ba 5p holds most of the states is −12.58 eV, with no empty range between that and the next filled states.", "These states are calculated without spin–orbit coupling, which would split Ba 5p, Ce 4f, Se 4p and Tl 6p, and could mix or swap the make-up of the band edges.", "The remaining notes are on the crystal's structure and ground state.", "In r²SCAN+rVV10, a gap as narrow as this crystal's is often half the real one, or less.", "Its Ce comes out tetravalent, with no moment, which is doubtful in a compound without N, O, F or Cl: in our tests Ce was trivalent in all 30 such compounds that had a gap and a measured structure, though most of their formulas ask for that. So the real crystal, if it exists, may have moments on Ce, and then a narrower gap or none, whatever the method's usual error."]}, "run_times": {"this_property": ["Our DFT code, r²SCAN+rVV10 single point with density of states, 2 runs (8 atoms, 112 k-points, 832-point k-mesh for the density of states): 49 to 53 s each on 16 vCPUs (Intel Xeon).", "Of these, the runs added for the analysis of the shells (methods run: r²SCAN+rVV10) used 14 vCPU-minutes.", "Of these, the runs added for the analysis of the band edges (methods run: r²SCAN+rVV10) used 13 vCPU-minutes.", "A calculation may also rest on runs that weren't added for it."]}}